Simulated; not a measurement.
{"property": "XPS core-level shifts at a defect", "host": "silicon", "formula": "Si", "space_group": "Fd-3m", "defect": "Ga on a site of Si next to Se on a site of Si", "symbol": "Ga_Si–Se_Si(+1)", "charge": 1, "series": ["Core-level shifts of Ga in silicon", "Core-level shifts of Se in silicon", "Core-level shifts of the host's atoms around a guest on a site of Si next to Se on a site of Si in silicon"], "method": "Every value is calculated by DFT, and not measured, in the plane-wave PAW program VASP 6.6.1. The cell has 216 sites, on a lattice from r²SCAN in our DFT code, with one mean-value k-point, a cutoff of 410 eV, a finer grid for the density than usual and the PAW files Ga_d_GW, Se_GW and Si_GW. The start is the lowest state of this charge in an earlier search of many sites, shapes and spins, in r²SCAN and HSE06. Its relaxation is in the meta-GGA r²SCAN, as a closed shell. That state's bonds, charges and core levels are used to choose at most three atoms, within 5.5 Å of the defect. On that structure, r²SCAN, the screened hybrid HSE06 and the GGA PBEsol give each one's binding energy as the difference of two total energies (ΔSCF), without and with a whole core hole. Its electron leaves the cell, the valence electrons relax, and the atoms and the other core electrons are held. The hole has no spin, and there is no spin–orbit coupling. Such an energy holds a constant of the PAW file, so only its shift is given, from a reference in the same supercell. Our own code aligns each cell with the perfect one by its far atoms' core levels, and takes out the potential of a charged defect's images, as Kumagai and Oba's point charges (Phys. Rev. B 89, 195205) in the crystal's calculated static permittivity. The warm-ups start from neutral atoms' density, which in a charged cell draws a harmless warning from VASP's mixer (BRMIX).", "definitions": "A positive shift is to a higher binding energy. It's that between two peaks of one sample, with one Fermi level, in the limit of few defects. A defect that moves the Fermi level also moves all the peaks together, which isn't counted. A charged defect's own potential is counted, with no screening by free carriers or by a nearby defect of the other sign. The initial-state part is from the Kohn–Sham core level in the ground state, and the screening part is the rest, which is negative where the electrons screen the hole better than at the reference. The final state is the one that an SCF with a closed shell reached, and there are no satellites, widths or intensities. Few atoms lie beside a dilute defect, so a shift doesn't show that its peak could be seen. A small v is a vacancy.", "lab_check": "This method missed its lab check, whose mark was a mean miss of 25%. On 36 shifts of a host's atom with one or two known bonds changed, r²SCAN's mean miss was 0.63 eV, or 56% of the measured shifts' mean size (59% in HSE06 and 52% in PBEsol). Of the 34 that were measured at 0.3 eV or more, it gave 33 the right sign and 1 almost no shift, but it gave the smaller shift of Si–H in silicon the wrong sign. All are lines of O, C, Si, Ge or As, so no metal's line was checked, and none was measured at a lone defect in a bulk crystal. They are of the same bond at a surface, at an interface or in a film, where its strain, screening and charge differ. Our shift was too large in 13 of the 14 where our defect was charged (mostly O–H), and too small in 15 of the 22 where it was neutral. On 6 shifts between two forms of a guest, mostly in heavily doped or implanted samples, r²SCAN's mean miss was 2.55 eV (89%), with every sign right. Most of that miss is from two shifts in SiO₂ between forms of opposite charge, which it made about 2.5 times too large.", "known_error": "In our tests in r²SCAN, a cell about twice as large moved 35 shifts at 16 charged defects by a mean 0.02 eV (1.5% of their mean size) and at most 0.08, and 12 shifts at 6 neutral ones by a mean 0.04 eV (6%) and at most 0.15, at a deep defect in silicon. A cutoff of 600 eV with harder PAW files for the light elements moved 20 shifts by a mean 0.01 eV (0.7%). Like atoms' core levels in the perfect cells differ by up to 0.04 eV, and mostly by under 0.01, so a shift of under 0.1 eV means little. Searching 61 defects again, with three times the random moves, found a lower state at 7 of their 183 stable charges (4%).", "notes": ["With one k-point, atoms that should be alike beside a deep defect in silicon can differ in their places and shifts, and the most shifted of them is the one given. ", "In our tests on a few gas molecules, the frozen core of this PAW file for Si made Si 2p shifts about 10% larger than all-electron ΔSCF's in PySCF with bonds to F or Cl, and about 20% with bonds to O."], "lines": [{"line": "Ga 2p", "atom": "Ga1", "which": "the defect's own Ga", "neighbours_in_r²SCAN": "3 Si at 2.37 Å and 1 Se at 2.65 Å", "against": "the line of Ga_Si(-1) in the same crystal", "shift_eV": {"r²SCAN": 1.33, "HSE06": 1.36, "PBEsol": 1.21}, "agreement_between_methods": "The three methods agree on the sign. They span 0.15 eV, or 12% of their mean size.", "parts_in_r²SCAN_eV": {"initial_state": 1.17, "screening": 0.16}, "alignment_and_images_included_in_r²SCAN_eV": 0.43, "reference_sites_in_r²SCAN": [{"neighbours": "4 Si at 2.38 Å"}]}, {"line": "Se 3d", "atom": "Se2", "which": "the defect's own Se", "neighbours_in_r²SCAN": "3 Si at 2.46 to 2.47 Å and 1 Ga at 2.65 Å", "against": "the line of Se_Si(0) in the same crystal", "note": "With the hole in the reference the far atoms feel only part of the charge that they do of a hole in the perfect crystal (65% in r²SCAN, 73% in HSE06 and 61% in PBEsol). So some charge may have fallen towards that hole, or another final state may lie close by, and this shift is less sure.", "shift_eV": {"r²SCAN": 0.8, "HSE06": 0.85, "PBEsol": 0.71}, "agreement_between_methods": "The three methods agree on the sign. They span 0.14 eV, or 18% of their mean size.", "parts_in_r²SCAN_eV": {"initial_state": 0.61, "screening": 0.19}, "alignment_and_images_included_in_r²SCAN_eV": 0.19, "reference_sites_in_r²SCAN": [{"neighbours": "4 Si at 2.51 to 2.56 Å"}]}, {"line": "Si 2p", "atom": "Si6", "which": "the Si whose bonds the defect changes most, or one of several such, which is on or near a site of its own, 2.5 Å from the nearest part of the defect", "neighbours_in_r²SCAN": "3 Si at 2.35 to 2.36 Å and 1 Se at 2.46 Å", "against": "the line of Si in the perfect crystal", "note": "With the hole the lowest empty level lies only 0.12 eV in PBEsol above the highest filled one, at this k-point. So some charge may have fallen towards that hole, or another final state may lie close by, and this shift is less sure.", "shift_eV": {"r²SCAN": 1.16, "HSE06": 1.23, "PBEsol": 1.03}, "agreement_between_methods": "The three methods agree on the sign. They span 0.20 eV, or 18% of their mean size.", "parts_in_r²SCAN_eV": {"initial_state": 1.2, "screening": -0.04}, "alignment_and_images_included_in_r²SCAN_eV": 0.2, "reference_sites_in_r²SCAN": [{"neighbours": "4 Si at 2.36 Å"}]}], "structure_in_r²SCAN": {"shape": "One Ga lies on a 4-fold site of Si, with 3 Si at 2.37 Å and 1 Se at 2.65 Å. One Se lies on a 4-fold site of Si, with 3 Si at 2.46 to 2.47 Å and 1 Ga at 2.65 Å. Those two atoms are 2.65 Å apart.", "largest_force_eV_per_Å": 0.02, "triplet_above_the_closed_shell_at_this_structure_and_k_point_eV": 0.9, "nearest_and_most_shifted_atoms": {"columns": "atom, x, y and z (Å from the defect's middle), and initial-state shift (eV; Ga 2p, Se 3d and Si 2p) from its own site in the perfect crystal, or for one of the defect's own atoms from its reference", "rows": ["Ga1 -0.767 0.764 0.767 +1.17", "Se2 0.767 -0.764 -0.767 +0.61", "Si3 0.785 2.030 2.032 -0.06", "Si4 -2.032 2.030 -0.785 -0.06", "Si5 -2.032 -0.789 2.033 -0.05", "Si6 2.168 -2.172 0.692 +1.20", "Si7 -0.692 -2.173 -2.168 +1.20", "Si8 2.173 0.692 -2.173 +1.18", "Si9 -3.366 0.622 3.366 +0.14", "Si10 -3.366 3.366 0.622 +0.14", "Si11 -0.622 3.366 3.367 +0.14", "Si12 3.478 -0.755 -3.478 +0.38", "Si13 0.755 -3.477 -3.476 +0.38", "Si14 3.476 -3.477 -0.755 +0.38", "Si15 0.695 2.007 -3.457 +0.39", "Si16 3.457 2.007 -0.694 +0.39", "Si17 3.456 -0.696 2.007 +0.39", "Si18 0.692 -3.459 2.009 +0.39", "Si19 -2.008 -3.460 -0.692 +0.39"]}, "references": {"Ga_Si(-1)": "One Ga lies on a 4-fold site of Si, with 4 Si at 2.38 Å.", "Se_Si(0)": "One Se lies on a 4-fold site of Si, with 4 Si at 2.51 to 2.56 Å."}, "primitive_cell_Å": ["0.0000 2.7221 -2.7221", "-2.7221 -2.7221 0.0000", "0.0000 2.7221 2.7221"], "supercell_matrix": [[-3, -6, -3], [-3, 0, 3], [-3, 0, -3]], "nearest_image_Å": 16.3}, "run_times": ["r²SCAN relaxation in VASP, with core levels and a triplet's single point, 3 runs (216 atoms): 1,529 to 2,252 s each on 16 vCPUs (AMD EPYC).", "r²SCAN relaxation of the perfect cell in VASP, with core levels (216 atoms): 643 s on 16 vCPUs (AMD EPYC).", "r²SCAN single point in VASP, and its Bader charges in critic2 (216 atoms): 1,472 s on 16 vCPUs (AMD EPYC).", "r²SCAN single points without a core hole and with each, in VASP, from a semilocal warm-up, 4 runs (216 atoms): 589 to 1,332 s each on 16 vCPUs (AMD EPYC, Intel Xeon).", "HSE06 single point without a core hole, in VASP, from a semilocal warm-up, 4 runs (216 atoms): 1,165 to 2,018 s each on 16 vCPUs (AMD EPYC, Intel Xeon).", "HSE06 single point with a core hole, in VASP, from a semilocal warm-up, 6 runs (216 atoms): 1,392 to 2,403 s each on 16 vCPUs (AMD EPYC, Intel Xeon).", "PBEsol single points without a core hole and with each, in VASP, from a semilocal warm-up, 4 runs (216 atoms): 281 to 1,049 s each on 16 vCPUs (AMD EPYC, Intel Xeon).", "PBEsol single point without a core hole, in VASP, from a semilocal warm-up (216 atoms): 143 s on 16 vCPUs (Intel Xeon)."]}